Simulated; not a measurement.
{"material": "amorphous As₄₅S₃₄Se₂₁", "family": "selector and phase-change alloys", "design": {"base": "As", "second": "Se", "second_percent": 21, "third": "S", "third_percent": 34, "fourth": null, "fourth_percent": 0}, "nominal_atomic_percent": {"As": 45.0, "S": 34.0, "Se": 21.0}, "method": "A learned potential (a NEP) cooled 6 melts of about 100 atoms (starting temperature 1200 K) at 0.7 K/ps, under 0.3 GPa, and another, PET-MAD, annealed them. r²SCAN+rVV10 then relaxed each glass's atoms and volume at 0 K. The melts were cooled under a load, which was chosen to bring six trial glasses near their measured densities. So fast a quench leaves more disorder than a real glass has, and the composition may really crystallise or unmix. VASP then calculated the cells in r²SCAN+rVV10 at one k-point, without spin. A learned potential proposes how the ions follow a strain or a field, and directions in which it slides are pinned. That can leave one cell's modulus a fifth too high. The moduli are Voigt's averages, an upper bound. Neighbours are counted within 0.4 Å of the sum of their covalent radii but not across four-membered rings, and their means are over the atoms. The mean bond length averages each kind of bond's median. The formation energy is from the elements' crystals and molecules, with no correction. The electrons' responses are plain r²SCAN's. The spectrum is of independent electrons on a finer mesh, with the empty bands raised by HSE06's shift. Tauc's line is fitted where α is 100,000 to 400,000 per cm. The index is at 1550 nm, from that spectrum alone. The index leaves out the defects' absorption, below the Tauc gap or under 0.25 eV in r²SCAN. A nearly gapless cell's index can be a fifth from the others'.", "check_against_measurements": {"summary": "Against measurements on chalcogenide films and glasses, this method's mean error, and its root-mean-square error in a change, were: density 3% low and 4% (32 cases, and 1 with no value); Young's modulus 14% low and 20% (32 cases); index 7% high and 11% (18 cases); dielectric constant κ 4% high and 24% (8 cases, and 2 with no value); Tauc gap 22% low and 29% (27 cases). Over amorphous materials of all sorts, they were 1% high and 2% for 50 bond lengths, and 1% high and 13% for 53 coordination numbers. Between like materials the Tauc gap did no better than predicting no change. There were too few cases to judge dielectric constant κ. No formation energy or thermal conductivity was compared.", "properties": {"density": {"bar": "met", "least_change_taken_as_resolved": "10%"}, "Young's modulus": {"bar": "missed, with an error in a change of 20%, against a bar of 13% and 44% for predicting no change", "least_change_taken_as_resolved": "22%"}, "refractive index": {"bar": "missed, with an error in a change of 11%, against a bar of 3.5% and 22% for predicting no change", "least_change_taken_as_resolved": "13%"}, "mean bond length": {"bar": "missed, with an error in a change of 2.7% among films, against a bar of 2% and 22% for predicting no change", "least_change_taken_as_resolved": "4%"}, "mean coordination number": {"bar": "missed, with an error in a change of 13% (15% among films), against a bar of 10% and 69% for predicting no change", "least_change_taken_as_resolved": "17%"}}, "failed": {"Tauc gap, between like materials": "an error in a change of 29%, against a bar of 9% and 24% for predicting no change"}}, "remarks": ["Tauc's line is fitted to the cells' mean r²SCAN spectrum of independent electrons, raised by that much, where α is 100,000 to 400,000 cm⁻¹."], "density_g_per_cm3": {"mean": 3.664, "standard_error": 0.04, "cells": 6}, "youngs_modulus_gpa": {"mean": 14.88, "standard_error": 0.581, "cells": 6}, "refractive_index": {"mean": 2.655, "standard_error": 0.043, "cells": 4}, "static_dielectric_constant": {"mean": 10.329, "standard_error": 0.778, "cells": 4}, "tauc_gap_ev": {"mean": 1.743, "standard_error": 0.057, "cells": 4}, "mean_coordination": {"mean": 2.44, "standard_error": 0.007, "cells": 6}, "mean_bond_length_angstrom": {"mean": 2.353, "standard_error": 0.001, "cells": 6}, "formation_energy_ev_per_atom": {"mean": -0.049, "standard_error": 0.002, "cells": 6}, "neighbours": {"As": {"As": {"number": 0.556, "median_distance_angstrom": 2.523}, "S": {"number": 1.5, "median_distance_angstrom": 2.278}, "Se": {"number": 0.933, "median_distance_angstrom": 2.423}}, "S": {"As": {"number": 1.985, "median_distance_angstrom": 2.278}}, "Se": {"As": {"number": 2.0, "median_distance_angstrom": 2.423}}}, "spectrum": {"note": "Near and below the gap it includes the defect states that so fast a quench leaves.", "photon_energy_ev": [0.7, 1.2, 1.7, 2.2, 2.7, 3.2, 3.7, 4.2, 4.7], "epsilon_2": [0.0, 0.0, 0.246, 1.412, 3.761, 6.015, 7.686, 8.603, 8.921]}, "notes_on_the_results": {"remarks": ["HSE06's highest filled and lowest empty levels at Γ, which may be a defect's, lie 1.51, 1.34, 1.95, 1.43 eV apart in the cells. It puts the six levels on each side of the gap 0.53 eV further apart, on average, than r²SCAN does.", "The cells' own indices are 2.692, 2.662, 2.529, 2.732, and those cells' mean density is 3.653 g/cm³."]}, "run_times": ["melt and quench on a learned NEP in LAMMPS, and an anneal on PET-MAD-S 1.6, 6 runs (98 to 102 atoms): 1,159 to 1,273 s each on 4 vCPUs (AMD EPYC).", "r²SCAN+rVV10 relaxation in VASP, 6 runs (98 to 102 atoms): 500 to 2,046 s each on 16 vCPUs (AMD EPYC).", "r²SCAN response to a field in VASP, 4 runs (98 to 102 atoms): 1,562 to 3,078 s each on 16 vCPUs (AMD EPYC).", "r²SCAN+rVV10 force constants in VASP, 4 runs (98 to 102 atoms): 478 to 839 s each on 16 vCPUs (AMD EPYC, Intel Xeon).", "r²SCAN+rVV10 elastic constants in VASP, 6 runs (98 to 102 atoms): 805 to 995 s each on 16 vCPUs (AMD EPYC).", "HSE06 levels in VASP, 4 runs (98 to 102 atoms): 187 to 230 s each on 16 vCPUs (AMD EPYC).", "r²SCAN optical spectrum in VASP, 4 runs (98 to 102 atoms): 520 to 703 s each on 16 vCPUs (AMD EPYC)."]}